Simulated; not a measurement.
{"formula": "ZrCoPdAl", "space_group": "F-43m", "property": "magnetic ground state among collinear orders", "method": {"name": "r²SCAN", "program": "dft", "known_error": "On metals of V to Ni other than oxides and halides in our tests, it told rightly whether a magnet has a net moment or is an antiferromagnet in 82 of 96, made strong magnets' net moments 14% too large on average, and gave moments to 13 of 22 that have no magnetic order. Its competing phases and elements may have used any of our builds. Put on one zero, their energies agreed within 0.13 meV per atom in nine of ten, but about one magnetic run in fifty ended in another state."}, "notes": ["The moments are spins alone, and a site's is that within a sphere whose radius is about 0.4 of its atom's shortest bond.", "r²SCAN puts the magnetic metals Cr, Fe and Co too low in energy beside many of their compounds, so one that has been made can seem unstable, most of all where that element is among its competing phases.", "Plain r²SCAN's moments in the antiferromagnetic metals that we tested were about right where the measured ones are large, but 1 to 2 μB too high where those are about 2 μB or less. Plain r²SCAN also gives moments, small or large, to many metals that have no magnetic order."], "caution": "Some of these results are doubtful; see the notes after them.", "values": {"magnetic_order": "antiferromagnetic", "kind_of_order_is_decided_in_this_method": true, "net_moment_μB_per_formula_unit": 0.0, "site_moments_μB": {"Co": [1.68, -1.68]}, "list_of_orders": [{"order": "the ground state's order (spins opposed in 2/3 of the Co–Co pairs at 4.45 Å and none at 6.29 Å)", "energy_meV_per_magnetic_atom": -28}, {"order": "spins opposed in 2/3 of the Co–Co pairs at 4.45 Å and 1/3 at 6.29 Å", "energy_meV_per_magnetic_atom": -19.2}, {"order": "parallel spins", "energy_meV_per_magnetic_atom": 0}, {"order": "spins opposed in half of the Co–Co pairs at 4.45 Å and all at 6.29 Å", "energy_meV_per_magnetic_atom": 8.3}]}, "structure": {"cell": {"a": 6.292}, "sites": [["Zr", "4a", 0, 0, 0], ["Co", "4c", 0.25, 0.25, 0.25], ["Pd", "4d", 0.75, 0.75, 0.75], ["Al", "4b", 0.5, 0.5, 0.5]], "relaxed_in": "r²SCAN", "starting_structure": "a calculated one from the Open Quantum Materials Database"}, "ground_state": {"method": "r²SCAN", "program": "dft", "energy_above_hull_meV_per_atom": 33}, "notes_on_the_results": {"notes": ["By their coarse meshes of k-points, the list's energies can be several meV off.", "Spins are opposed in 2/3 of the Co–Co pairs at 4.45 Å and in none at 6.29 Å. The spins form alternating (100) layers, 3.1 Å apart.", "This is the lowest state found from five collinear starts. The list's distances and energies, per Co, are from rougher runs with fewer k-points, on the structure relaxed from parallel spins. With the two compared states relaxed and with the full k-points, this state lies 30 meV per Co below parallel spins. The list leaves out the state without moments, which lies at +452.", "In its magnetic order, a distortion strains the crystal by up to 0.2%, which is averaged out in the structure that is given."]}}